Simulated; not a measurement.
{"formula": "Cd3AsBrCl2", "space_group": "Pm", "property": "band gap", "method": {"name": "HSE06, without phonons or spin–orbit coupling, but for the values that name the coupling", "program": "dft", "known_error": "In our tests on 150 semiconductors to which it gave 1 to 4 eV, HSE06 missed the measured gap by 0.3 eV on average, and was up to about 1 eV too narrow in ionic ones."}, "caution": "The crystal's structure or ground state is in some doubt; see the notes after the results.", "values": {"band_gap_eV": 1.72, "gap_type": "direct", "valence_top_at": "Γ", "conduction_bottom_at": "Γ", "least_direct_gap_eV": 1.72, "band_gap_with_spin_orbit_eV": 1.72}, "structure": {"cell": {"a": 6.84, "b": 4.517, "c": 7.06, "beta": 74.53}, "sites": [["Cd", "1a", 0, 0, 0], ["Cd", "1a", 0.5607, 0, 0.8138], ["Cd", "1b", 0.1896, 0.5, 0.538], ["As", "1a", 0.2611, 0, 0.668], ["Br", "1b", 0.1252, 0.5, 0.1769], ["Cl", "1a", 0.6282, 0, 0.1494], ["Cl", "1b", 0.7689, 0.5, 0.7099]], "relaxed_in": "r²SCAN+rVV10", "starting_structure": "a calculated one, made by putting other elements into a structure from the Materials Project or the Crystallography Open Database and relaxing it with the learned potential PET-OMat"}, "ground_state": {"method": "r²SCAN+rVV10", "program": "dft", "energy_above_hull_meV_per_atom": 68, "band_gap_eV": 1.22, "magnetic_order": "none"}, "notes_on_the_results": {"notes": ["Spin–orbit coupling doesn't change the gap in r²SCAN on this structure, and so is taken not to change HSE06's.", "The remaining notes are on the crystal's structure and ground state.", "The crystal's relaxation moved far from the starting structure."]}, "run_times": {"this_property": ["HSE06 single point with band energies (7 atoms, 72 k-points, bands at 2 k-points): 31 s on 16 vCPUs (Intel Xeon).", "r²SCAN single point, 2 runs (7 atoms): 18 s (48 k-points) and 45 s (200 k-points) on 4 vCPUs (Intel Xeon).", "r²SCAN single point with band energies, 2 runs (7 atoms, 48 k-points): 23 s (bands at 5 k-points) and 54 s (bands at 111 k-points) on 4 vCPUs (Intel Xeon).", "r²SCAN+SOC single point with band energies (7 atoms, 48 k-points, with a search for the band edges over many further k-points): 50 s on 16 vCPUs (Intel Xeon).", "Together these used 31 vCPU-minutes.", "Of these, the runs added for a study of the band edges with spin–orbit coupling (methods run: r²SCAN, r²SCAN+SOC) used 23 vCPU-minutes.", "A calculation may also rest on runs that weren't added for it."]}}